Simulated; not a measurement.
{"formula": "AgInTe2", "space_group": "I-42d", "property": "point defect", "of": {"defect": "interstitial Te"}, "method": {"name": "r²SCAN+rVV10 supercell at one k-point, searched from several starting structures in PBEsol, corrected for its size, and set against HSE06's band edges", "program": "VASP 6.6.1, with our DFT code for the band edges and the permittivity, and pydefect 0.10.1 for the correction", "known_error": "This sort of defect wasn't checked systematically, but donors' levels deeper than 0.1 eV were 0.4 eV from measured ones on average, and anion vacancies' 0.6 eV; formation energies were 0.5 eV off for Schottky and Frenkel pairs, nearly all in halides, and a like calculation of neutral oxygen vacancies was 0.8 eV off."}, "notes": ["Charges from +2 to −2 were calculated, in a supercell of 48 atoms whose images lie 12.1 Å apart. There, at one mean-value k-point, away from Γ, VASP relaxed 17 defect structures with PBEsol, and then, with r²SCAN+rVV10, the best at each charge that the defect held. A relaxation stops, often at its first step in the second functional, once it is predicted to gain under 4 meV more in the first or 8 meV in the second, and that gain is counted. One that runs out of steps may have up to 50 meV left. The size correction (after Kumagai and Oba) uses a static permittivity of 11.9 to 12.6 by axis.", "The remaining notes are on the crystal's structure and ground state.", "r²SCAN+rVV10 puts Cu's and Ag's filled d levels too high, so such a compound's gap is typically 0.6 to 1.1 eV too narrow, and can close.", "With spin–orbit coupling a gap in r²SCAN+rVV10 is usually too narrow, so it needn't be nearer the real one than the gap without."], "caution": "Some of these results are doubtful; see the notes after them.", "structure": {"cell": {"a": 6.476, "c": 12.758}, "sites": [["Ag", "4a", 0, 0, 0], ["In", "4b", 0, 0, 0.5], ["Te", "8d", 0.2457, 0.25, 0.125]], "relaxed_in": "r²SCAN+rVV10", "starting_structure": "a measured one from the Crystallography Open Database"}, "values": {"host_band_gap_eV": 0.99, "stable_charges": [1, 0], "transition_levels": [{"charges": "+1/0", "above_valence_band_eV": 0.19, "below_conduction_band_eV": 0.8}], "formation_energy_with_fermi_level_at_valence_band_top_eV": {"+2": 1.56, "+1": 1.42, "0": 1.62, "-1": 3.06, "-2": 4.27}, "formation_energy_with_fermi_level_in_mid_gap_eV": 1.62, "growth_for_these_energies": {"favours_the_defect": "most", "chemical_potentials_from_elements_at_0_K_eV": {"Te": 0.0}, "in_equilibrium_with": ["elemental Te"]}, "opposite_growth": {"chemical_potentials_from_elements_at_0_K_eV": {"Te": -0.42}, "in_equilibrium_with": ["elemental Ag", "solid InTe (structure by analogy)"], "adds_to_formation_energy_eV": 0.42}, "unpaired_electrons": {"+1": 1, "0": 0}, "capture_of_a_carrier": {"charge_before": 1, "captures": "electron", "zero_phonon_line_eV": 0.8, "relaxation_energy_eV": 0.2, "mean_phonon_energy_meV": 12, "huang_rhys_factor": 16.0, "classical_barrier_to_nonradiative_capture_eV": 0.45, "emission_peak_if_radiative_eV": 0.6, "emission_width_at_300_K_eV": 0.24}}, "ground_state": {"method": "r²SCAN+rVV10", "program": "our DFT code", "energy_above_hull_meV_per_atom": 0, "magnetic_order": "none"}, "notes_on_the_results": {"notes": ["Aligned by the mean electrostatic potential, HSE06's valence-band top lies 0.27 eV below r²SCAN+rVV10's, and its conduction-band bottom 0.18 eV above r²SCAN+rVV10's, whose gap is 0.54 eV with the supercell's settings. These values leave out spin–orbit coupling, which narrows the ground state's gap by 0.19 eV. Unless it is said below, a deep level stays put while those edges move, so its depth changes by that edge's shift.", "No negative state was found to be stable in the gap (though the crossing (0/−1) lies only 0.45 eV inside the conduction band).", "At a charge of 0, it has 1 In at 2.68 Å and 1 Te at 2.79 Å, and one Te atom has moved 1.1 Å away from it. At a charge of +1, with one unpaired electron and 71% of the atoms' spin on three Te and one Ag, it has 1 In at 2.75 Å, 2 Te at 2.77 to 3.34 Å and 1 Ag at 2.88 Å, and one Te atom has moved 1.1 Å away from it.", "At a charge of +2 it or the atoms near it can rearrange, but the best such structure that was found misses being stable by 0.13 eV where it comes nearest: it has 3 Te at 2.77 to 3.17 Å, 2 Ag at 2.86 Å and 1 In at 3.32 Å, and one Ag atom has moved 0.8 Å away from it.", "At a charge of +1 the defect can capture an electron from the conduction-band bottom, which frees 0.80 eV. The atoms then move, by 9.4 amu^½ Å in mass-weighted distance, and give 0.20 eV to phonons, so the emission peaks at 0.60 eV. Of that relaxation, 0.03 eV is the correction for the cell's size, mostly for the ions' polarisation beyond it. The motion and its forces are only those within the cell. By the forces that set off that motion, the phonons' mean energy is 12 meV, and so the Huang–Rhys factor is 16. That makes the band 0.12 eV wide at half its height in the cold, and 0.24 eV at 300 K. The two states' parabolas cross 0.45 eV up, which is the classical barrier to capture without light. Any error in HSE06's gap passes into these energies. Stiff modes rule the phonons' mean energy, so the Huang–Rhys factor is a lower bound. In our tests in GaN, this method's emission peaks were 0.15 to 0.9 eV too low.", "The level (+1/0) lies inside r²SCAN's own valence band, and would leave the gap if it moved with that edge to HSE06's. Each charge's spin was chosen in PBEsol, at a k-point that splits degenerate levels, so a higher one may be the true one. Only its likeliest places were calculated, so a lower one may have been missed. Only the nearest neighbours are listed, so longer bonds may be left out."]}, "run_times": {"this_property": ["Our DFT code, r²SCAN single point, 2 runs (8 atoms): 7 s (32 k-points) and 9 s (147 k-points) on 4 vCPUs (Intel Xeon 6975P-C).", "Our DFT code, r²SCAN single point with band energies, 3 runs (8 atoms): from 8 s (5×5×5 k-mesh, bands at 3 k-points) to 17 s (5×5×5 k-mesh, bands at 61 k-points) on 4 vCPUs, summing to 37 s.", "Our DFT code, HSE06 single point, 2 runs (8 atoms, 75 k-points): 43 to 45 s each on 16 vCPUs (AMD EPYC).", "Our DFT code, r²SCAN DFPT Γ-point phonons, permittivity and Born charges with their ground state (8 atoms, 147 k-points, 147-point k-mesh for the density and further k-points of its own for the field's response): 68 s on 16 vCPUs (AMD EPYC).", "pydefect, finite-size charge corrections, 16 runs: 2 to 4 s each on 4 vCPUs, summing to 39 s.", "Its runs, timed or not, include those on the perfect crystal, and any on an element, but not those behind its hull of competing phases."]}}